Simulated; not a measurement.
{"step": "MoOI* → MoI* + O*", "face": "Mo(321)", "about": "Part of a network of reactions for the thermal atomic layer deposition of Mo on itself. The slab was cut from the crystal at rev-vdW-DF2's lattice (a = 3.149 Å), and is 8.2 Å thick, with its lowest 45% of atoms held. It has narrow (110) terraces, between close-packed steps. In rev-vdW-DF2's tests of this slab with Cl, CO and an adatom, a finer k-mesh than the energies' moved an energy of adsorption by up to 0.02 eV (0.9%), a wider cell (where the site was the same) by 0.010 eV (0.5%), and more held layers by 0.007 eV (0.4%), where the percentages are of those energies' mean size.", "method": "Plane-wave PAW DFT in our DFT code. rev-vdW-DF2 made the structures and vibrations, from starts that learned potentials proposed, and r²SCAN+rVV10, optB88-vdW and RPBE are single points on those structures. optB88-vdW is close kin to rev-vdW-DF2, so their agreement shows little, and RPBE has no dispersion, so it binds large fragments too weakly. A star marks what is adsorbed. Each fragment is alone in its cell on a clean face, where a film that grows is crowded and rough. Energies are electronic, with no zero-point energy unless they say so. The slab is Mo66, with its lowest 30 atoms held, in a cell of 1.11 nm² by 22.5 Å, with a dipole correction. Its k-mesh is 2×2 shifted for structures and 3×3 for energies, which are extrapolated from a Gaussian smearing of 0.2 eV. Each energy had a search for lower electronic states. rev-vdW-DF2's also tested for a magnet, and the other methods have spin only where it found one. Wavenumbers are with the slab held still, so by the reduced mass the stretch of a bond to one of its atoms is too low, by up to about half where that atom is much the lighter. Reactants and products are each at their lowest found, and apart, from runs that aren't among those timed here. Atoms count as bonded within 1.22 times the sum of their covalent radii plus 0.1 Å, and hollows of different stacking aren't told apart.", "search": "The learned potential PET-MAD began 18 scans and 40 guesses with the bonds half made, and refined the lowest, which it also tried at 24 other places. Another learned potential climbed from 32 copies of the lowest tops. DFT tried 2 of the lowest paths, and a lower one may exist. Moves between sites and conformers are taken to be faster than the step. One calculator jumped between all these structures, which is the likely cause of any warning on its trajectory's energy.", "known_errors": ["Against 15 barriers of small molecules on Ru, Rh, Ir and NiAl, derived from measurements (three are those of functionals that match molecular beams, one of them RPBE), the mean absolute error was 0.41 eV (46% of the mean size) in rev-vdW-DF2, 0.50 (55%) in r²SCAN+rVV10, 0.35 (39%) in optB88-vdW and 0.16 (18%) in RPBE. On average rev-vdW-DF2 put the 7 from the gas 0.56 eV (77%) too low, the 5 splittings on the surface 0.29 eV (31%) too low and the 3 recombinations 0.28 eV (22%) too high. In rev-vdW-DF2, 29 differences between them of over 0.2 eV (0.87 on average) were 58% off, and 86% had the right sign. So rev-vdW-DF2 missed our pass mark (0.2 eV and 25%, with differences under 50% off and 85% right in sign). RPBE met it. Trends between faces are barely tested. No measured case had a halogen, a precursor or a large ligand, or was on Mo or a silicide.", "In all 26 whole reactions that were checked against tabulated enthalpies (of metal halides, carbonyls and RuO₄), all four methods put the way from the gaseous precursor to the film too far uphill, by a mean 1.6 to 1.9 eV a molecule (47% to 57% of the mean size). Their spread doesn't show this error, and how it's shared among the steps is unknown.", "A random 162 steps were searched again on PET-MAD alone, about three times as hard and from another seed. In rev-vdW-DF2 its top was over 0.1 eV lower (about 14% of a typical barrier) in 24, and that much higher in 11. Only 10 of the lower ones were converged saddles that lead to the products, and those were at most 0.5 eV lower.", "As a test of the program alone, VASP made r²SCAN+rVV10 single points on the same structures for 1099 steps of smaller fragments without spin. Its barriers differed from our DFT code's by a mean 0.004 eV (0.6% of their mean size), and by at most 0.03."], "outcome": "The top is a saddle that was converged on DFT's forces, with a negative curvature along its mode. DFT relaxations from its two sides gave the structures before and after it. Those could stop at 0.05 eV/Å, so either may be a shelf and no true minimum.", "top_above_the_reactants_eV": {"rev-vdW-DF2": 0.65, "r²SCAN+rVV10": 0.7, "optB88-vdW": 0.64, "RPBE": 0.63, "range": "0.07 eV, 11% of their mean size (0.06 eV without RPBE)"}, "reaction_energy_eV": {"rev-vdW-DF2": 0.06, "r²SCAN+rVV10": 0.07, "optB88-vdW": 0.06, "RPBE": 0.01, "range": "0.06 eV, of values near zero (0.01 eV without RPBE)", "signs": "too near zero to tell"}, "rates": {"about": "By transition-state theory, at kT/h over the highest in free energy of the top and the two sides, with no tunnelling, diffusion or count of equivalent paths. Where two fragments meet, a constant is per site, and is to be multiplied by both coverages. The adsorbate's atoms vibrate harmonically on a rigid slab, with imaginary modes and those under 50 cm⁻¹ raised to that, which understates the entropy of what is loosely bound.", "°C": [200, 300, 400], "forward": {"rev-vdW-DF2_zero_point_change_to_the_top_eV": -0.02, "rev-vdW-DF2_prefactor_over_the_top_at_300_°C_per_s": "5.2e+12", "log10_rate_constant_per_s": {"rev-vdW-DF2": [6.0, 7.2, 8.0], "r²SCAN+rVV10": [5.4, 6.7, 7.6], "optB88-vdW": [6.0, 7.2, 8.1], "RPBE": [6.2, 7.4, 8.2], "range": [0.8, 0.7, 0.6], "range_without_RPBE": [0.6, 0.5, 0.5]}}, "backward": {"rev-vdW-DF2_zero_point_change_to_the_top_eV": -0.02, "rev-vdW-DF2_prefactor_over_the_top_at_300_°C_per_s": "6.4e+12", "log10_rate_constant_per_s": {"rev-vdW-DF2": [6.7, 7.8, 8.6], "r²SCAN+rVV10": [6.2, 7.4, 8.2], "optB88-vdW": [6.7, 7.8, 8.6], "RPBE": [6.4, 7.5, 8.3], "range": [0.5, 0.4, 0.4], "range_without_RPBE": [0.5, 0.4, 0.4]}}}, "in_rev-vdW-DF2": {"apart": {"MoOI*": "Mo to 6 Mo; I to 3 Mo; O to 2 Mo", "MoI*": "Mo to 6 Mo; I to 2 Mo", "O*": "O to 3 Mo"}, "along_the_path": {"before": {"eV_against_the_top_on_the_structures_mesh": -0.13, "parting_Mo1–O3_Å": 2.07, "bonded": "Mo to 5 Mo; I to 3 Mo; O to 2 Mo"}, "top": {"eV_against_the_top_on_the_structures_mesh": 0.0, "parting_Mo1–O3_Å": 2.53, "bonded": "Mo to 6 Mo; I to 3 Mo; O to 2 Mo"}, "after": {"eV_against_the_top_on_the_structures_mesh": -0.57, "parting_Mo1–O3_Å": 3.77, "bonded": "Mo to 6 Mo; I to 3 Mo; O to 2 Mo"}}, "at_the_top": {"bonds_to_the_slab_Å": {"Mo1–Mo(s)": [2.51, 2.52, 2.57, 2.8, 3.23, 3.25], "I2–Mo(s)": [2.93, 2.94, 3.24], "O3–Mo(s)": [1.98, 2.0]}, "own_bonds_Å": {"Mo1–I2": 2.94, "Mo1–O3": 2.53}, "bader_charge_e": -1.29, "bader_charges_e": {"Mo1": 0.21, "I2": -0.44, "O3": -1.06}, "work_function_eV": {"clean": 4.45, "with_it": 4.42}, "d_band_centre_of_the_bonded_atoms_when_clean_eV": -0.18, "largest_move_of_a_slab_atom_Å": 0.2, "wavenumbers_cm-1": "109i 34 63 96 118 142 190 302 526", "structure_Å": "Mo1 0.00 0.00 0.73; I2 0.87 2.49 2.03; O3 0.21 -2.44 1.36; Mo(s) -1.16 0.49 -1.44; Mo(s) 0.89 -1.39 -1.53; Mo(s) 1.83 1.00 -0.69; Mo(s) -0.20 2.90 -0.68; Mo(s) -3.16 -0.32 0.04; Mo(s) -1.28 -2.14 0.10; Mo(s) 2.80 3.40 0.01; Mo(s) 0.85 -3.88 0.13"}}, "run_times": ["a search for a fragment's poses with the learned potential PET-MAD (69 atoms): 559 s on 16 vCPUs (Intel Xeon).", "a search for a step's saddles with the learned potential PET-MAD (69 atoms): 384 s on 16 vCPUs (AMD EPYC).", "rev-vdW-DF2 search for a saddle and its ends in our DFT code, with the learned potential PET-MAD choosing the steps (69 atoms): 609 s on 16 vCPUs (AMD EPYC).", "rev-vdW-DF2 relaxation of a slab in our DFT code (66 atoms): 29 s on 16 vCPUs (AMD EPYC).", "rev-vdW-DF2 single point on a slab in our DFT code, with a search for lower electronic states, 3 runs (66 to 69 atoms): 15 to 268 s each on 16 vCPUs (AMD EPYC).", "r²SCAN+rVV10 single point on a slab in our DFT code, with a search for lower electronic states, 2 runs (66 to 69 atoms): 109 to 155 s each on 16 vCPUs (AMD EPYC).", "optB88-vdW single point on a slab in our DFT code, with a search for lower electronic states, 2 runs (66 to 69 atoms): 31 to 64 s each on 16 vCPUs (AMD EPYC, Intel Xeon).", "RPBE single point on a slab in our DFT code, with a search for lower electronic states, 2 runs (66 to 69 atoms): 29 to 53 s each on 16 vCPUs (AMD EPYC).", "searches for saddles and their ends with a learned potential, and not DFT (69 atoms): 6 s on one shared H100.", "rev-vdW-DF2 force constants of an adsorbate by finite differences in our DFT code (69 atoms): 633 s on 16 vCPUs (Intel Xeon)."]}